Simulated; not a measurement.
{"series": "Ni(Cp)* → Ni(cyclo[CCHCHCHCH])* + H* (Cp is cyclopentadienyl, C5H5) on NiAl(110)", "what_changes": "the layer that covers the face", "about": "These values are gathered from the members' own records, and the series may have further members that aren't given here. A pair of members is compared in the methods that have both. The methods disagree on it if two put it in opposite orders, each by more than any stated margin, and it's otherwise too close to tell if one is within that margin. Signs are counted likewise. A percentage is null where the mean size is within the margin. Agreement between methods doesn't show that they're right.", "quantities": [{"quantity": "the top above the reactants, in eV", "methods_and_checks": ["Plane-wave PAW DFT. rev-vdW-DF2 made the structures and vibrations, from starts that learned potentials proposed, and r²SCAN+rVV10, optB88-vdW and RPBE are single points on those structures. optB88-vdW is close kin to rev-vdW-DF2, so their agreement shows little. RPBE has no dispersion, so it binds large fragments too weakly, to the slab and to each other. A star marks what is adsorbed. Energies are electronic, with no zero-point energy unless they say so. PET-MAD ran with D3 dispersion. A covered cell keeps its whole layer, and no barrier to getting through that is counted. Against 15 barriers of small molecules on Ru, Rh, Ir and NiAl, derived from measurements (three are those of functionals that match molecular beams, one of them RPBE), the mean absolute error was 0.41 eV (46% of the mean size) in rev-vdW-DF2, 0.50 (55%) in r²SCAN+rVV10, 0.35 (39%) in optB88-vdW and 0.16 (18%) in RPBE. On average rev-vdW-DF2 put the 7 from the gas 0.56 eV (77%) too low, the 5 splittings on the surface 0.29 eV (31%) too low and the 3 recombinations 0.28 eV (22%) too high. In rev-vdW-DF2, 29 differences between them of over 0.2 eV (0.87 on average) were 58% off, and 86% had the right sign. So rev-vdW-DF2 missed our pass mark (0.2 eV and 25%, with differences under 50% off and 85% right in sign). RPBE met it. Trends between faces are barely tested. No measured case had a halogen, a precursor or a large ligand, or was on Mo or a silicide. That check is of clean faces. Among spectators only two values were checked, water's binding among O on Ru and CO's barrier to burning among O on Rh (with 0.44 of a layer, against the measured 0.5), and the mean absolute error was 0.18 eV (20% of the mean size) in rev-vdW-DF2, 0.33 (37%) in r²SCAN+rVV10, 0.18 (21%) in optB88-vdW and 0.27 (30%) in RPBE. These are too few for a pass."], "members": [{"member": "none", "rev-vdW-DF2": 1.9, "r²SCAN+rVV10": 1.9, "optB88-vdW": 1.97, "RPBE": 2.05}, {"member": "Ni(Cp)*, 3 in the cell, or 1.8 a nm² (Cp is cyclopentadienyl, C5H5)", "rev-vdW-DF2": 1.82, "r²SCAN+rVV10": 1.81, "optB88-vdW": 1.95, "RPBE": 2.01}, {"member": "I*, 3 in the cell, or 3.2 a nm²", "note": "Its own record lists doubts.", "rev-vdW-DF2": 2.0, "r²SCAN+rVV10": 2.01, "optB88-vdW": 2.14, "RPBE": 2.21}], "agreement": {"margin": 0.05, "all methods but RPBE": {"on_each_member's_sign": {"agree": 3, "disagree": 0}, "on_each_pair's_order": {"agree": 2, "disagree": 0, "too_close_to_tell": 1}}, "all methods": {"on_each_member's_sign": {"agree": 3, "disagree": 0}, "on_each_pair's_order": {"agree": 2, "disagree": 0, "too_close_to_tell": 1}}, "r²SCAN+rVV10 against rev-vdW-DF2": {"on_each_member's_sign": {"agree": 3, "disagree": 0}, "on_each_pair's_order": {"agree": 3, "disagree": 0}, "mean_difference": 0.0, "mean_absolute_difference_as_percent_of_the_mean_size": 0.3, "mean_absolute_difference_in_changes_between_members_as_percent_of_their_mean_size": 11.1}, "optB88-vdW against rev-vdW-DF2": {"on_each_member's_sign": {"agree": 3, "disagree": 0}, "on_each_pair's_order": {"agree": 2, "disagree": 0, "too_close_to_tell": 1}, "mean_difference": 0.113, "mean_absolute_difference_as_percent_of_the_mean_size": 5.9, "mean_absolute_difference_in_changes_between_members_as_percent_of_their_mean_size": 38.9}, "RPBE against rev-vdW-DF2": {"on_each_member's_sign": {"agree": 3, "disagree": 0}, "on_each_pair's_order": {"agree": 2, "disagree": 0, "too_close_to_tell": 1}, "mean_difference": 0.183, "mean_absolute_difference_as_percent_of_the_mean_size": 9.6, "mean_absolute_difference_in_changes_between_members_as_percent_of_their_mean_size": 33.3}}}]}